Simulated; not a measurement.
{"formula": "PdPt14Ga", "space_group": "Amm2", "property": "orbital make-up of the electronic states", "method": {"name": "r²SCAN, with Löwdin's projections of the states", "program": "our DFT code", "known_error": "In our tests on 61 crystals, our DFT code and VASP agreed within 0.05 eV on a centre and 1 point on a share nine times in ten, but another choice of orbitals often changes a share by 10 to 60% of itself, and typically moves a centre by 0.1 eV, or by 0.3 for an early metal's d and 0.7 for a metal's p."}, "notes": ["Our DFT code projects the states on free atoms' orbitals, made orthogonal by Löwdin's method, and our own script averages over energy, so counts and shares are approximate.", "A shell's centre is the mean energy of the middle 80% of its filled states, over all its element's atoms, and its marks are the means around their 10% and 90% points. Its count includes its share of the bonds, so a formally empty shell has one too.", "Energies are from the Fermi level, and states are counted down to −12 eV, or −17 for Ga 4s and Ga 4p. A shell may have gaps between its marks, so its centre is a mean and needn't be a level. Weight in a distant band can pull a mark far out, and the centre too.", "Densities of states are of both spins, and are converged to about 5%, except beside narrow peaks and in dips. Those at the Fermi level are averaged over about 0.1 eV, so beside a steep edge they take in its tail.", "The rest of the states lies in shells that aren't named, such as most elements' outer s, or in no orbital, as between the atoms. Most metals' empty p shells aren't projected on, so their neighbours' counts and shares take in part of that weight.", "These states are calculated without spin–orbit coupling, which would split Pt 5d."], "structure": {"cell": {"a": 9.241, "b": 5.504, "c": 9.576}, "sites": [["Pd", "2a", 0, 0, 0], ["Pt", "2b", 0.5, 0, 0.182], ["Pt", "2b", 0.5, 0, 0.6803], ["Pt", "4c", 0.2421, 0, 0.3433], ["Pt", "4c", 0.2497, 0, 0.8412], ["Pt", "4d", 0, 0.2482, 0.7504], ["Pt", "4e", 0.5, 0.2497, 0.4312], ["Pt", "8f", 0.2461, 0.2494, 0.5912], ["Ga", "2a", 0, 0, 0.5048]], "relaxed_in": "r²SCAN", "starting_structure": "a calculated one from the Alexandria database"}, "values": {"filled_shells": {"Pd 4d": {"electrons_per_atom": 9.3, "centre_eV": -2.94, "lower_mark_eV": -5.5, "upper_mark_eV": -0.7}, "Pt 5d": {"electrons_per_atom": 8.9, "centre_eV": -3.37, "lower_mark_eV": -6.1, "upper_mark_eV": -0.6}, "Ga 4s": {"electrons_per_atom": 1.2, "centre_eV": -7.57, "lower_mark_eV": -9.6, "upper_mark_eV": -1.7}, "Ga 4p": {"electrons_per_atom": 2.2, "centre_eV": -4.83, "lower_mark_eV": -7.5, "upper_mark_eV": -1.7}}, "states_at_the_fermi_level_per_eV_per_atom": 1.52, "mean_states_per_eV_per_atom_in_ranges_from_the_fermi_level": {"−1.5 to 0 eV": 1.27, "−0.3 to 0 eV": 1.49, "0 to 0.3 eV": 1.23, "0 to 1.5 eV": 0.53}, "shares_at_the_fermi_level_percent": {"Pt 5d": 89, "Pd 4d": 6, "Ga 4p": 1, "the rest": 4}, "states_at_the_fermi_level_per_eV_per_atom_of_its_element": {"Pd 4d": 1.36, "Pt 5d": 1.55, "Ga 4s": 0.11, "Ga 4p": 0.15}}, "ground_state": {"method": "r²SCAN", "program": "our DFT code", "energy_above_hull_meV_per_atom": 38, "magnetic_order": "none"}, "notes_on_the_results": {"notes": ["Within 1.5 eV of the Fermi level the density of states, per eV and atom and averaged over about 0.1 eV, is highest (1.52) at the Fermi level. Within 1.5 eV of the Fermi level it is lowest (0.28) at the upper end of that range."]}, "run_times": {"this_property": ["Our DFT code, r²SCAN single point with density of states (16 atoms, 256 k-points, 1,372-point k-mesh for the density of states): 3.1 min on 16 vCPUs (Intel Xeon)."]}}